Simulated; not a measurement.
{"series": "Ti through openings in monolayer 1H-MoTe₂", "what_changes": "the opening", "about": "These values are gathered from the members' own records, and the series may have further members that aren't given here. A pair of members is compared in the methods that have both. The methods disagree on it if two put it in opposite orders, each by more than any stated margin, and it's otherwise too close to tell if one is within that margin. Signs are counted likewise. A percentage is null where the mean size is within the margin. Agreement between methods doesn't show that they're right.", "quantities": [{"quantity": "the barrier for one neutral atom to pass through, from where it lands on the upper face (0 where it falls into the opening; a low one can hide a deep trap, as it leaves out the energy to get away), in eV"}, {"quantity": "the atom's binding energy in the deepest minimum that was found at the opening with the sheet's atoms in their places, from the free atom (positive where it binds), in eV", "methods_and_checks": ["Plane-wave PAW DFT in our DFT code, on a neutral, free-standing sheet. r²SCAN+rVV10 (in TaS₂ and NbS₂, rev-vdW-DF2) relaxed the minima and paths, which the learned potential PET-MAD-S 1.6 proposed, and the other functionals are single points at its structures. The barriers are unchecked, as we found no measured one for a metal's passage through a known opening. Against related measurements, mostly on supported sheets or bulk crystals, r²SCAN+rVV10 missed two of our marks. Taking a top under the free atom's energy plus 0.3 eV as passable, it gave 4 of 5 reported outcomes (3 of them inferred with DFT's help), but not the only one that was blocked, Au at bilayer silica. For K on graphene it gave a binding 46% (0.46 eV) stronger, and a height just over 7% lower, than those on graphite, against marks of 25% and 7%. It met our marks on 6 bond lengths in graphene's holes (1.2% off on average; 4 are EXAFS fits of N-doped carbon powders) and on adatoms' sites and magnetism (5 of 6 right, but not Co's site). The search can miss a lower path or minimum. A second one, with other random starts and twice the effort, moved 5 of 58 random cases' barriers by over 0.1 eV: one down by 0.4 eV (53%), and four up by 8 to 14%. Another learned potential led DFT to a barrier over 0.1 eV lower in 2 of 27 (by 4 to 5%), and to such a deeper minimum in 1 of 28 (by 7% of its binding). Cells about twice as large moved 10 barriers by 0.05 eV on average (1.5% of their mean, but 45% of the smallest), and their binding energies by up to 7%, though the cases that depend most on the k-mesh weren't among them. In 4 cases VASP, on the same structures, differed by up to 0.02 eV in the barrier (at most 8%) and up to 0.13 eV in the binding energy (29% of that one)."], "members": [{"member": "O in place of one Te of the upper face", "note": "In its deepest minimum the guest has taken the site of one Mo, which it has pushed 2.1 Å away. That minimum still counts, as that atom keeps at least half of its bonds.", "r²SCAN+rVV10": 5.19, "HSE06+rVV10": 5.49, "rev-vdW-DF2": 5.5, "RPBE": 4.71}, {"member": "no defect", "note": "In its deepest minimum the guest has taken the site of one Mo, which it has pushed 1.9 Å away. That minimum still counts, as that atom keeps at least half of its bonds.", "r²SCAN+rVV10": 4.39, "HSE06+rVV10": 4.58, "rev-vdW-DF2": 4.78, "RPBE": 3.98}, {"member": "one Mo vacancy", "note": "The top is a crossing of two electronic states, and not a smooth saddle. Other functionals would put that crossing elsewhere, so their single points there are probably too low.", "r²SCAN+rVV10": 9.38, "HSE06+rVV10": 9.32, "rev-vdW-DF2": 9.63, "RPBE": 8.94}, {"member": "one Te vacancy in the upper face", "r²SCAN+rVV10": 5.42, "HSE06+rVV10": 5.41, "rev-vdW-DF2": 5.83, "RPBE": 5.08}, {"member": "two Te vacancies, one in each face and as close as they can be", "r²SCAN+rVV10": 4.72, "HSE06+rVV10": 4.71, "rev-vdW-DF2": 5.17, "RPBE": 4.45}], "agreement": {"margin": 0.1, "all methods": {"on_each_member's_sign": {"agree": 5, "disagree": 0}, "on_each_pair's_order": {"agree": 9, "disagree": 0, "too_close_to_tell": 1}}, "HSE06+rVV10 against r²SCAN+rVV10": {"on_each_member's_sign": {"agree": 5, "disagree": 0}, "on_each_pair's_order": {"agree": 9, "disagree": 0, "too_close_to_tell": 1}, "mean_difference": 0.082, "mean_absolute_difference_in_changes_between_members_as_percent_of_their_mean_size": 8.6}, "rev-vdW-DF2 against r²SCAN+rVV10": {"on_each_member's_sign": {"agree": 5, "disagree": 0}, "on_each_pair's_order": {"agree": 10, "disagree": 0}, "mean_difference": 0.362, "mean_absolute_difference_as_percent_of_the_mean_size": 6.2, "mean_absolute_difference_in_changes_between_members_as_percent_of_their_mean_size": 4.7}, "RPBE against r²SCAN+rVV10": {"on_each_member's_sign": {"agree": 5, "disagree": 0}, "on_each_pair's_order": {"agree": 10, "disagree": 0}, "mean_difference": -0.388, "mean_absolute_difference_as_percent_of_the_mean_size": 6.7, "mean_absolute_difference_in_changes_between_members_as_percent_of_their_mean_size": 4.9}}}]}